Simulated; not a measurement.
{"formula": "VPd6In", "space_group": "P4/mmm", "property": "surface energy and work function", "of": {"face": "(1 0 1)", "terminations": ["half a plane of Pd, with PdIn at 0.84 Å beneath it as cut", "half a plane of Pd, with Pd at 0.08 Å and VPd at 0.92 Å beneath it as cut"]}, "method": {"name": "r²SCAN on a slab", "program": "dft", "known_error": "In our r²SCAN tests on four faces of Fe and Ni, work functions were 0.25 to 1.0 eV too low, and Fe's mean surface energy matched measurement; other magnets' are untested."}, "notes": ["The slab was started in the crystal's magnetic order, and no other was tried at the face.", "The surface stress is rough: in our test on one face of a metal, it went from 0.8 to 1.9 N/m with the mesh and the thickness.", "The moments are sizes, for each element's outermost atoms, however deep those lie. Each is within a sphere whose radius is about 0.4 of its atom's shortest bond, so a change in that bond at the face changes the value by that alone.", "The cut leaves half of one plane on each side, and a face that ends in a whole plane can have very different values.", "The slab's two sides differ, so its energy and stress are their means, and any pair of numbers is in the order of the terminations.", "The slab is bare and stoichiometric. A learned potential (PET-OMat) chose its cut and starting positions, from which r²SCAN relaxed it, with its middle held. A reconstruction may have been missed, and no other thickness was tried.", "The remaining notes are on the crystal's structure and ground state.", "r²SCAN can give a metal moments that are too large, or that the real one lacks, and can choose the wrong order."], "values": {"mean_surface_energy_J_per_m2": 1.81, "work_function_eV": [4.32, 4.42], "mean_tensile_surface_stress_averaged_over_directions_N_per_m": 1.6, "outer_atoms_move_out_from_slab_middle_A": [{"Pd": -0.24}, {"Pd": -0.17}], "moment_within_spheres_of_topmost_atoms_μB": [{"V": 1.45}, {"V": 1.56}], "their_moment_within_spheres_in_the_crystal_μB": [{"V": 1.59}, {"V": 1.59}]}, "structure": {"cell": {"a": 3.926, "c": 7.909}, "sites": [["V", "1a", 0, 0, 0], ["Pd", "1c", 0.5, 0.5, 0], ["Pd", "1d", 0.5, 0.5, 0.5], ["Pd", "4i", 0, 0.5, 0.2381], ["In", "1b", 0, 0, 0.5]], "relaxed_in": "r²SCAN", "starting_structure": "a calculated one from the Alexandria database", "slab": {"atoms": 48, "thickness_A": 10.6, "surface_cell": {"a": 7.85, "b": 8.83, "gamma": 90.0}}}, "ground_state": {"method": "r²SCAN", "program": "dft", "energy_above_hull_meV_per_atom": 0, "magnetic_order": "antiferromagnetic"}, "notes_on_the_results": {"notes": ["The cut breaks 28.8 Pd–Pd (2.72 to 2.85 Å), 17.3 Pd–In (2.78 to 2.85 Å) and 11.5 V–Pd (2.72 to 2.78 Å) bonds per nm², for the two new faces together.", "Another cut of this face gives 1.81 J/m², as the mean of its two sides.", "Another cut of this face gives 1.82 J/m²."]}, "run_times": {"this_property": ["The learned potential PET-OMat, first guess at the structure, which DFT may not use (16 atoms): 14 s on 4 vCPUs (AMD EPYC).", "The learned potential PET-OMat, screening and relaxations of candidate slabs, 3 runs (at most 96 atoms): from 35 s (1 face) to 2.0 min (12 faces) on 16 vCPUs (Intel Xeon), summing to 4.1 min.", "r²SCAN relaxation in a fixed cell, 5 runs (spin-polarised, cell with vacuum): from 66 s (32 atoms, 49 k-points, 4 steps) to 11 min (48 atoms, 25 k-points, 5 steps) on 16 vCPUs (Intel Xeon), summing to 34 min.", "r²SCAN single point, 8 runs (spin-polarised): from 2.0 min (16 atoms, 833 k-points) to 10 min (48 atoms, 49 k-points, cell with vacuum) on 16 vCPUs (Intel Xeon), summing to 45 min.", "Together these used 22 vCPU-hours.", "These runs were for 5 cuts of its faces together."]}}